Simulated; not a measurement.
{"formula": "AlTe", "space_group": "R3m", "property": "orbital make-up of the electronic states", "method": {"name": "r²SCAN+rVV10, with Löwdin's projections of the states", "program": "our DFT code", "known_error": "In our tests on 61 crystals, our DFT code and VASP agreed within 0.05 eV on a centre and 1 point on a share nine times in ten, but another choice of orbitals often changes a share by 10 to 60% of itself, and typically moves a centre by 0.1 eV, or by 0.3 for an early metal's d and 0.7 for a metal's p."}, "notes": ["Our DFT code projects the states on free atoms' orbitals, made orthogonal by Löwdin's method, and our own script averages over energy, so counts and shares are approximate.", "A shell's centre is the mean energy of the middle 80% of its filled states, over all its element's atoms, and its marks are the means around their 10% and 90% points. Its count includes its share of the bonds, so a formally empty shell has one too.", "Energies are from the valence-band top, and states are counted down to −17 eV. A shell may have gaps between its marks, so its centre is a mean and needn't be a level. Weight in a distant band can pull a mark far out, and the centre too.", "The shares of the highest filled and the lowest empty state are means over any states that are degenerate with them. Those within 0.3 eV can differ, since a flatter band nearby can outweigh that state.", "The rest of the states lies in shells that aren't named, such as most elements' outer s, or in no orbital, as between the atoms.", "These states are calculated without spin–orbit coupling, which would split Te 5p.", "The remaining notes are on the crystal's structure and ground state.", "Without spin–orbit coupling, a narrow gap in r²SCAN+rVV10 of a compound of Sb, Te, Hg or Tl can be too wide as well as too narrow."], "values": {"filled_shells": {"Al 3p": {"electrons_per_atom": 1.9, "centre_eV": null, "lower_mark_eV": null, "upper_mark_eV": -1.5}, "Te 5s": {"electrons_per_atom": 1.7, "centre_eV": -11.56, "lower_mark_eV": -12.3, "upper_mark_eV": -7.2}, "Te 5p": {"electrons_per_atom": 4.3, "centre_eV": -3.07, "lower_mark_eV": -5.8, "upper_mark_eV": -1.5}}, "shares_within_0.3_eV_of_the_valence_band_top_percent": {"Te 5p": 66, "Al 3p": 23, "Te 5s": 1, "the rest": 9}, "shares_within_0.3_eV_of_the_conduction_band_bottom_percent": {"Al 3p": 50, "Te 5p": 26, "Te 5s": 7, "the rest": 17}, "shares_of_the_highest_filled_state_percent": {"Te 5p": 70, "Al 3p": 20, "Te 5s": 1, "the rest": 9}, "shares_of_the_lowest_empty_state_percent": {"Al 3p": 48, "Te 5p": 21, "Te 5s": 11, "the rest": 20}}, "structure": {"cell": {"a": 4.082, "c": 26.024}, "sites": [["Al", "3a", 0, 0, 0], ["Al", "3a", 0, 0, 0.0985], ["Te", "3a", 0, 0, 0.2847], ["Te", "3a", 0, 0, 0.4805]], "relaxed_in": "r²SCAN+rVV10", "starting_structure": "a calculated one from the Alexandria database"}, "ground_state": {"method": "r²SCAN+rVV10", "program": "our DFT code", "energy_above_hull_meV_per_atom": 2, "magnetic_order": "none"}, "notes_on_the_results": {"notes": ["Part of Al 3p lies far down, among the s bands, which pull its lower mark down to −11.7 eV, and can pull its centre too, which comes out at −4.17 eV, so neither is given as a value."]}, "run_times": {"this_property": ["Our DFT code, r²SCAN+rVV10 single point with density of states (4 atoms, 7×7×7 k-mesh, 16×16×16 k-mesh for the density of states): 14 s on 16 vCPUs (AMD EPYC)."]}}